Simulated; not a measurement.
{"formula": "CaMg(SO4)2", "space_group": "P-3m1", "property": "band gap under pressure", "method": {"name": "r²SCAN, from cells of slightly less and more volume with the shape and atoms relaxed, at 0 K", "program": "dft", "known_error": "In our tests of r²SCAN on nine mostly stiff crystals without moments, the gap's dE/d ln V was on average 1.0 eV from the measured one and its dE/dP 7 meV per GPa, though a soft crystal's error per GPa can be many times that."}, "notes": ["The remaining notes are on the crystal's structure and ground state.", "The gap in r²SCAN is typically 20 to 30% too narrow, by our tests."], "caution": "Some of these results are doubtful; see the notes after them.", "values": {"gap_slope_with_pressure_meV_per_GPa": null, "gap_slope_with_log_volume_eV": null, "least_direct_gap_slope_with_log_volume_eV": null, "hydrostatic_bulk_modulus_GPa": 78.8}, "structure": {"cell": {"a": 5.087, "c": 6.614}, "sites": [["Ca", "1a", 0, 0, 0], ["Mg", "1b", 0, 0, 0.5], ["S", "2d", "1/3", "2/3", 0.2237], ["O", "2d", "1/3", "2/3", 0.0021], ["O", "6i", 0.1749, 0.8251, 0.2967]], "relaxed_in": "r²SCAN", "starting_structure": "a calculated one from the Alexandria database"}, "ground_state": {"method": "r²SCAN", "program": "dft", "energy_above_hull_meV_per_atom": 35, "band_gap_eV": 6.57, "magnetic_order": "none"}, "notes_on_the_results": {"notes": ["With 2% less and more volume (steps of 0.02 in ln V), and the shape and atoms relaxed, the pressure changes by +1.65 and −1.50 GPa, which is a bulk modulus of 78.8 GPa. Each 1% of volume changes a by 0.23% and c by 0.55%.", "The r²SCAN gap changes by +60 meV when squeezed and by −70 meV when stretched. Those make no single slope. The squeezed side alone gives a dE/d ln V of −2.98 eV and the stretched side −3.48, and neither counts as a result.", "The least direct gap changes by +60 meV when squeezed and by −70 meV when stretched. Those make no single slope. The squeezed side alone gives a dE/d ln V of −2.98 eV and the stretched side −3.48, and neither counts as a result."]}, "run_times": {"this_property": ["r²SCAN relaxation in a fixed cell, 5 runs (12 atoms, 288 k-points): from 4 s (1 step) to 10 s (5 steps) on 16 vCPUs (AMD EPYC), summing to 37 s.", "r²SCAN single point with band energies, 3 runs (12 atoms, bands at 24 k-points): from 7 s (100 k-points) to 8 s (72 k-points) on 4 vCPUs (AMD EPYC), summing to 22 s.", "Together these used 11 vCPU-minutes."]}}